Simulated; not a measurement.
{"formula": "La5Cu2In", "space_group": "I4/mcm", "property": "magnetic ordering temperature, exchange couplings and magnons", "method": {"name": "r²SCAN linear response, with a classical Monte Carlo", "program": "The DFT code and UppASD 6.0.2"}, "notes": ["The spins are turned slightly, with all the electrons free to relax, and the energy is mapped on E = −Σ J e·e over pairs of unit vectors, so a positive J favours parallel spins.", "The response is on a k-mesh of 216 points, with 172 empty bands and a smearing of 0.1 eV.", "The model leaves out anisotropy, which can hold a collinear order against a small gain.", "The Curie–Weiss temperature is much rougher than an ordering temperature, and can have the wrong sign where couplings compete.", "A coupling's neighbours are the number of such pairs that an atom of its first site has, on average.", "An element's sites are numbered as they come in the structure."], "caution": "Some of these results are doubtful; see the notes after them.", "structure": {"cell": {"a": 8.349, "c": 13.588}, "sites": [["La", "4c", 0, 0, 0], ["La", "16l", 0.1559, 0.6559, 0.1424], ["Cu", "8h", 0.3745, 0.8745, 0], ["In", "4a", 0, 0, 0.25]], "relaxed_in": "r²SCAN", "starting_structure": "a calculated one from the Alexandria database"}, "values": {"curie_temperature_K": null, "mean_field_temperature_K": null, "curie_weiss_temperature_K": 30, "model_keeps_the_order": false, "magnon_bandwidth_meV": null, "mean_spins_with_what_they_induce_μB": {"La2": 0.19}, "chief_couplings": [{"pair": "La2–La2", "distance_Å": 3.68, "neighbours": 1, "J_meV": 1.45}, {"pair": "La2–La2", "distance_Å": 3.68, "neighbours": 1, "J_meV": 0.54}, {"pair": "La2–La2", "distance_Å": 3.87, "neighbours": 1, "J_meV": 0.03}, {"pair": "La2–La2", "distance_Å": 3.91, "neighbours": 2, "J_meV": 1.78}, {"pair": "La2–La2", "distance_Å": 4.46, "neighbours": 4, "J_meV": 0.25}, {"pair": "La2–La2", "distance_Å": 5.34, "neighbours": 1, "J_meV": -0.43}, {"pair": "La2–La2", "distance_Å": 6.59, "neighbours": 2, "J_meV": 0.33}, {"pair": "La2–La2", "distance_Å": 6.59, "neighbours": 2, "J_meV": 0.0}, {"pair": "La2–La2", "distance_Å": 7.28, "neighbours": 4, "J_meV": -0.23}, {"pair": "La2–La2", "distance_Å": 9.72, "neighbours": 1, "J_meV": 0.4}, {"pair": "La2–La2", "distance_Å": 9.72, "neighbours": 4, "J_meV": 0.05}]}, "ground_state": {"method": "r²SCAN", "program": "dft", "energy_above_hull_meV_per_atom": 33, "magnetic_order": "ferromagnetic", "kind_of_order_is_decided_in_this_method": false}, "notes_on_the_results": {"notes": ["No d or f shell in it has a moment of over 0.25 μB, so the model takes the atoms with the largest moments for its spins. Such moments needn't act as rigid spins, so its temperatures may be far off.", "In this calculation it is a metal.", "All of one atom's couplings add up to: La2 +7.69 meV. The model fades them out between 7 and 14 Å, and each sum is of the faded ones, though the chief couplings are given whole.", "Cooled in UppASD, the model ends in another collinear order, 0.41 meV per spin below this order. That gain is 9.7% of the cooled state's energy. In that state the La2–La2 pairs at 5.34 Å that are parallel in this order have a mean cosine of −1.00, and the La2–La2 pairs at 7.28 Å that are parallel in this order have a mean cosine of −1.00.", "In a classical Monte Carlo (UppASD) the cooled state orders at 22 K, against 33 K in mean field. Since that state isn't the collinear order that was calculated, neither of its temperatures is given as a value. Couplings from small turns may not hold so far from the calculated order, so they suggest only that turning some spins would lower it. Moments this small change their size as they turn, which the model leaves out, so the temperatures may be wrong by a factor of two or more.", "The remaining notes are on the crystal's structure and ground state.", "The magnetic order is undecided, since a rougher run with opposed spins, which are slight within the atomic spheres, ended near or below parallel spins and wasn't followed up. DFT often gives a metal weak moments that the real one lacks, so this one's may not be real."]}, "run_times": {"this_property": ["r²SCAN single point (16 atoms, 32 k-points, spin-polarised, light settings): 48 s on 4 vCPUs (Intel Xeon).", "r²SCAN single point with exchange couplings (16 atoms, 6×6×6 k-mesh, spin-polarised): 55 min on 16 vCPUs (AMD EPYC).", "UppASD, classical Heisenberg Monte Carlo temperature scan with the model's ground state (8 spins and 740 couplings per cell, supercells of some thousands of spins): 39 s on 16 vCPUs (AMD EPYC).", "Together these used 15 vCPU-hours."]}}